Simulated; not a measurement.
{"formula": "VP2O7", "space_group": "P2_1/c", "property": "effective masses", "method": {"name": "r²SCAN+U without spin–orbit coupling or phonons, as the bare bands' conductivity masses, averaged over each edge's carriers at 300 K", "program": "The DFT code and BoltzTraP2 26.3.1"}, "notes": ["A carrier's mass is the harmonic mean over directions.", "The distance to the next band is the least at one k-point, among the states within 0.1 eV of the edge.", "A density-of-states mass is that of one band with both spins which would hold as many carriers.", "The moments are held in their order, which a real crystal may have lost at 300 K. Another order, even of nearly the same energy, can halve or double a heavy mass.", "These masses can depend strongly on the U, and with the same U two codes differed by a quarter in one of our tests. Real carriers in such a crystal may hop as small polarons, which are left out.", "The remaining notes are on the crystal's structure and ground state.", "r²SCAN+U can choose the wrong magnetic order, or give one to a crystal that really has none.", "A U can give moments to a compound with one d electron that really has none, as it does the metal SrVO₃, and VO₂, whose ions really pair."], "caution": "Some of these results are doubtful; see the notes after them.", "structure": {"cell": {"a": 7.163, "b": 7.968, "c": 9.375, "beta": 110.47}, "sites": [["V", "4e", 0.2236, 0.0093, 0.2544], ["P", "4e", 0.1752, 0.7036, 0.4528], ["P", "4e", 0.4271, 0.2397, 0.5557], ["O", "4e", 0.0344, 0.5816, 0.3388], ["O", "4e", 0.1404, 0.6161, 0.8986], ["O", "4e", 0.169, 0.6817, 0.6109], ["O", "4e", 0.301, 0.1914, 0.3947], ["O", "4e", 0.3138, 0.1424, 0.12], ["O", "4e", 0.3899, 0.6512, 0.4534], ["O", "4e", 0.4845, 0.5868, 0.8456]], "relaxed_in": "r²SCAN+U (U = 1 eV on V)", "starting_structure": "a calculated one from the Materials Project"}, "values": {"electron_mass_mₑ": 2.7, "electron_masses_by_direction_mₑ": {"at 5° from c": 2.4, "along b": 2.5, "at 5° from the normal to the bc plane": 3.5}, "electron_density_of_states_mass_mₑ": 1.6, "effective_density_of_conduction_states_at_300_K_per_cm3": 4.9e+19, "conduction_bottom_at": "Γ", "distance_to_the_next_conduction_band_of_its_spin_eV": 0.02, "distance_to_the_conduction_bottom_of_the_other_spin_eV": 0.8, "hole_mass_mₑ": 5.0, "hole_masses_by_direction_mₑ": {"along c": 2.8, "along b": 4.8, "normal to the bc plane": 34}, "hole_density_of_states_mass_mₑ": 3.8, "effective_density_of_valence_states_at_300_K_per_cm3": 1.9e+20, "valence_top_at": "Γ", "distance_to_the_next_valence_band_of_its_spin_eV": 0.01, "distance_to_the_valence_top_of_the_other_spin_eV": 1.13}, "ground_state": {"method": "r²SCAN+U", "program": "dft", "energy_above_hull_meV_per_atom": 0, "magnetic_order": "ferromagnetic"}, "notes_on_the_results": {"notes": ["The gap of these bands, 1.01 eV, is well under HSE06's, 2.61, but HSE06 can overstate the gaps of such compounds, so either may be the nearer.", "The remaining notes are on the crystal's structure and ground state.", "The gap depends on the magnetic order: on the k-points of the final runs in r²SCAN+U, an order with opposed spins at +0.8 meV per V has a gap about 0.3 eV wider than the given order's."], "on_the_method": {"known_error": "We have no test on magnets or on bands as narrow as its holes', whose masses depend strongly on the functional and the U, and whose real carriers often hop as small polarons."}}, "run_times": {"this_property": ["r²SCAN+U single point with band energies, 5 runs (40 atoms, 90 k-points, spin-polarised): from 82 s (bands at 39 k-points) to 4.1 min (bands at 320 k-points) on 16 vCPUs, summing to 14 min.", "BoltzTraP2, band interpolation and Boltzmann transport (40 atoms, 12 bands, 484 irreducible k-points): 7 s on 4 vCPUs (Intel Xeon).", "Together these used 3.9 vCPU-hours."]}}